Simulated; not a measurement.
{"formula": "AgMnSe2", "space_group": "P-3m1", "property": "relaxed structure and formation energy", "method": {"name": "r²SCAN", "program": "dft", "known_error": "On magnetic metals in our tests, it missed measured formation enthalpies by 0.08 eV per atom and volumes by 2% on average. Its competing phases and elements may have used any of our builds. Put on one zero, their energies agreed within 0.13 meV per atom in nine of ten, but about one magnetic run in fifty ended in another state."}, "notes": ["A learned potential took the relaxation's first steps, and DFT finished it. No distortion of lower symmetry was looked for, except any that an order of spins or orbitals brings, so the crystal may be unstable against one.", "The hull is built from a list of measured and predicted phases of these elements, in the same method. Most of those were relaxed by a learned potential and then loosely by DFT, which in a few left the potential's cell as it was.", "In our tests the cohesive energies of 22 transition metals missed by 0.4 eV per atom on average, and a compound carries its elements' errors in proportion.", "The states at the Fermi level are averaged over about 0.1 eV.", "The formation energy is relative to fcc Ag, antiferromagnetic δ-Mn (lower in r²SCAN than its usual form) and trigonal Se.", "Without a U, r²SCAN can turn an insulating sulfide or selenide with moments into a metal, as r²SCAN did GaV₄S₈ in our tests, though most such metals had no gap in HSE06 either.", "r²SCAN can give a metal moments that are too large, or that the real one lacks, and can choose the wrong order."], "caution": "Some of these results are doubtful; see the notes after them.", "values": {"formation_energy_eV_per_atom": -0.512, "energy_above_hull_meV_per_atom": 26, "cohesive_energy_eV_per_atom": 3.3, "band_gap_eV": 0.0, "states_at_fermi_level_per_eV_per_atom": 0.34, "unenhanced_sommerfeld_coefficient_mJ_per_K2_per_mol_of_atoms": 0.81, "density_g_per_cm3": 6.56, "volume_Å3_per_atom": 20.3, "magnetic_order": "ferromagnetic", "kind_of_order_is_decided_in_this_method": true, "net_moment_μB_per_formula_unit": 4.0, "dimensions_of_bonding": 3, "is_polar": false, "nearest_neighbours_Å": {"Mn–Se": 2.63, "Ag–Se": 2.83}, "neighbours": {"Ag": "6 Se at 2.83 Å [AgSe₆ octahedron, angles 85 to 95°]", "Mn": "6 Se at 2.63 Å [MnSe₆ octahedron, angles 87 to 93°]", "Se": "3 Mn at 2.63 Å and 3 Ag at 2.83 Å"}, "shortest_distances_of_other_pairs_Å": {"Ag–Mn": 3.21, "Ag–Ag": 3.82, "Mn–Mn": 3.82}, "lowest_mixture_of_other_formulas": [{"formula": "Ag2Se", "space_group": "P2_12_12_1", "share_of_atoms": 0.375, "formation_energy_eV_per_atom": -0.132, "structure_is_from": "the Materials Project"}, {"formula": "MnSe2", "space_group": "P-3m1", "share_of_atoms": 0.375, "formation_energy_eV_per_atom": -0.675, "structure_is_by_analogy": true}, {"formula": "MnSe", "space_group": "F-43m", "share_of_atoms": 0.25, "formation_energy_eV_per_atom": -0.94, "structure_is_from": "the Materials Project"}], "energy_above_that_mixture_meV_per_atom": 26}, "structure": {"cell": {"a": 3.82, "c": 6.427}, "sites": [["Ag", "1a", 0, 0, 0], ["Mn", "1b", 0, 0, 0.5], ["Se", "2d", "1/3", "2/3", 0.2766]], "relaxed_in": "r²SCAN", "before_relaxation": {"source": "a calculated one from the Alexandria database", "space_group": "P-3m1", "cell": {"a": 3.838, "c": 6.404}, "sites": [["Ag", "1a", 0, 0, 0], ["Mn", "1b", 0, 0, 0.5], ["Se", "2d", "1/3", "2/3", 0.2802]]}}, "notes_on_the_results": {"notes": ["Through its 6 Se, Ag shares faces with 2 Mn, edges with 6 Ag, and corners with 12 Mn. Through its 6 Se, Mn shares faces with 2 Ag, edges with 6 Mn, and corners with 12 Ag.", "The MnSe₂ in the mixture lies 46 meV per atom below a measured form, which is in space group Pa-3 (COD 1010097).", "The MnSe in the mixture lies 40 meV per atom below its usual form, which is in space group Fm-3m (COD 1541251).", "Another structure of this formula, one built by analogy with a form of AgCrSe₂, in space group R3m, lies 4 meV per atom above the crystal, which counts as a tie, and its volume is about 8% larger.", "The Mn ions lie on a symmetry axis and, by a rough count from the net moment, may have their d level partly filled, and no run started from a Jahn–Teller distortion that alternates from ion to ion. So r²SCAN could have missed a gap that needs such a distortion, or an order of the orbitals or charges."]}, "run_times": {"relaxation_and_ground_state": ["The learned potential PET-OMat, first guess at the structure, which DFT may not use (4 atoms): 11 s on 4 vCPUs (AMD EPYC).", "r²SCAN single point, 4 runs (spin-polarised): from 6 s (4 atoms, 600 k-points, light settings) to 23 s (8 atoms, 300 k-points, light settings) on 4 vCPUs (Intel Xeon), summing to 55 s.", "r²SCAN single point, 6 runs (spin-polarised): from 13 s (8 atoms, 300 k-points, light settings) to 43 s (16 atoms, 216 k-points, light settings) on 16 vCPUs (Intel Xeon), summing to 3.0 min.", "r²SCAN relaxation (4 atoms, 576 k-points, spin-polarised, 6 steps): 27 s on 4 vCPUs (Intel Xeon).", "r²SCAN relaxation, 3 runs (spin-polarised): from 17 s (8 atoms, 240 k-points, 6 steps) to 69 s (8 atoms, 640 k-points, 6 steps) on 16 vCPUs, summing to 2.0 min.", "r²SCAN single point with band energies, 3 runs (4 atoms, 3,179 k-points, spin-polarised): from 9 s (bands at 41 k-points) to 20 s (bands at 320 k-points) on 16 vCPUs, summing to 43 s.", "Together these used 97 vCPU-minutes."]}}